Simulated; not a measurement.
{"material": "Rh₂Sn on 6H-SiC(000-1)", "family": "contacts to silicon carbide", "design": {"semiconductor": "6H-SiC", "face": "(000-1)", "contact": "Rh2Sn"}, "name": "Rh₂Sn on 6H-SiC(000-1)", "semiconductor": "6H-SiC", "semiconductor_face": "(000-1)", "contact": "Rh2Sn", "contact_structure": "relaxed from COD 1522864", "contact_space_group": "Pnma", "spin": "none, so any magnetic order is left out", "terminating_element": null, "segregated_element": null, "method": "Periodic cells of alternating semiconductor and contact, each with two interfaces and its own orientation of the contact, which takes the strain. The learned potential PET-MAD chose each cell's endings and arrangement. Our DFT code then relaxed all but the semiconductor's middle in r²SCAN (PAW, 480 eV). A barrier joins r²SCAN's Fermi level to the bulk's HSE06 band edges through the electrostatic potential in that middle, with spin–orbit coupling in the valence edge. It is the named face's, and the interface energy is the mean of that face's and the opposite one's. The interface energy is against the bulk semiconductor and the strained contact, whose strain energy is the learned potential's, at the chemical potentials given, which are in the middle of any range that is left free, and against the pure element for any added atoms. That with no reservoir has each cell at the potentials that favour it least, of those that the two crystals allow. A relaxation has settled once its forces are under 0.12 eV/Å and the next step promises under 0.03 eV, or once they are under 0.35 eV/Å and two steps have gained under 0.03 eV.", "check_against_measurements": {"summary": "This method failed its comparison with measurements on such contacts. Against 8 published barriers of cleanly laid or reacted contacts on bare 6H-SiC, it was 0.39 eV off (root mean square), and 0.18 eV too high on average. Seven more, on oxygen-covered 3C-SiC, were 0.71 eV too low. Over all 15, the difference between two contacts was 0.51 eV off, which is worse than the 0.41 eV of predicting none, and had the right sign in only 12 of 23 pairs that differ by 0.2 eV or more. Most compounds, and interface energies, are unchecked. The calculated gaps are 0.11 to 0.14 eV under the measured ones in Hara's thesis (Kyoto University). So these values are this method's, and aren't known to be a real contact's.", "properties": {}}, "notes": ["on this polar face the barrier is rough, as the potential's slope in the semiconductor's middle is followed in a straight line to the face", "every interface is clean and at 0 K; the search lets the outer 3 to 4 Å of each crystal mix, which for a reactive metal can take up most or all of the contact, as that may be only 11 Å thick", "the search is short and can miss the lowest arrangement, and the barriers have no image lowering or band bending", "the k-mesh is shifted to leave out the zone's centre, so states at a band's very edge aren't sampled; a negative barrier means that the Fermi level lies in the band, and its size is rough", "VASP supplied the band edges' small steps from the k-mesh to the true extrema, and the spin–orbit shift", "the search could add or remove outer atoms, so the element that meets the contact needn't be the one that usually ends this face"], "caution": "Some of these results are doubtful; see the notes after them.", "electron_barrier_eV": 0.77, "hole_barrier_eV": 2.14, "hse06_band_gap_eV": 2.91, "interface_energy_J_per_m2": 0.76, "interface_energy_with_no_reservoir_J_per_m2": 1.37, "values_are": "means over the cells", "cells_without_a_result": 0, "barrier_standard_error_eV": 0.19, "barrier_standard_error_is": "from the 0.27 eV by which such a contact's cells usually scatter", "chemical_potentials_against_the_elements_eV": {"Si": -0.36, "C": -0.36, "Rh": -0.31, "Sn": -0.62}, "cells": [{"contact_face": "(011)", "contact_strains_percent": [1.5, -3.9], "area_angstrom2": 49.2, "formula": "C48Rh27Si55Sn12", "electron_barrier_eV": 0.83, "hole_barrier_eV": 2.08, "interface_energy_J_per_m2": 0.79, "rough_electron_barrier_at_the_opposite_face_eV": 1.12, "k_mesh": [6, 4, 1], "largest_force_eV_per_angstrom": 0.063, "relaxation_settled": true, "thickest_mixed_layer_angstrom": 0.6, "contact_atoms": 39, "contact_atoms_over_3.6_angstrom_from_the_semiconductors": 23, "structure_from_the_learned_potential": {"lattice_angstrom": [[4.615, 2.664, 0.0], [-4.615, 7.993, 0.0], [1.488, 2.137, 35.21]], "species": ["Rh", "Sn", "Rh", "Sn", "Sn", "Sn", "Rh", "Rh", "Si", "Rh", "Rh", "Rh", "Si", "Si", "Si", "Si", "Si", "Si", "C", "C", "C", "C", "C", "C", "Si", "Si", "Si", "Si", "Si", "Si", "C", "C", "C", "C", "C", "C", "Si", "Si", "Si", "Si", "Si", "Si", "C", "C", "C", "C", "C", "C", "Si", "Si", "Si", "Si", "Si", "Si", "C", "C", "C", "C", "C", "C", "Si", "Si", "Si", "Si", "Si", "Si", "C", "C", "C", "C", "C", "C", "Si", "Si", "Si", "Si", "Si", "Si", "C", "C", "C", "C", "C", "C", "Si", "Si", "Si", "Si", "Si", "Si", "C", "C", "C", "C", "C", "C", "Si", "Si", "Si", "Si", "Si", "Si", "C", "C", "C", "C", "C", "C", "Si", "Si", "Si", "Si", "Si", "Si", "Rh", "Rh", "Rh", "Rh", "Rh", "Rh", "Sn", "Sn", "Sn", "Sn", "Rh", "Rh", "Rh", "Rh", "Rh", "Rh", "Rh", "Rh", "Sn", "Sn", "Sn", "Sn", "Rh", "Rh", "Rh", "Rh", "Rh", "Rh"], "cartesian_positions_angstrom": [[-1.21, 2.931, -14.936], [-0.623, 8.459, -14.758], [-3.042, 7.381, -14.701], [1.101, 4.134, -14.603], [-2.21, 4.882, -13.458], [-0.11, 1.052, -13.356], [2.438, 1.971, -12.889], [-0.104, 6.481, -12.818], [-2.088, 7.662, -12.564], [2.231, 4.958, -12.5], [0.469, 9.161, -12.273], [-0.064, 3.526, -12.027], [3.002, 1.807, -10.544], [-0.01, 7.027, -10.512], [1.584, 4.467, -10.367], [-0.016, 1.79, -10.332], [-1.543, 4.419, -10.337], [-3.054, 7.124, -10.297], [-0.044, 8.858, -9.888], [3.086, 3.536, -9.751], [1.525, 0.91, -9.744], [-1.536, 6.195, -9.741], [1.529, 6.232, -9.734], [0.021, 3.568, -9.723], [-0.009, 8.879, -7.929], [3.082, 3.544, -7.864], [1.539, 0.899, -7.861], [-1.533, 6.213, -7.858], [1.533, 6.226, -7.854], [0.005, 3.557, -7.836], [-1.533, 7.998, -7.267], [0.004, 10.645, -7.264], [1.526, 8.005, -7.26], [3.078, 5.328, -7.247], [1.542, 2.668, -7.236], [0.002, 5.33, -7.234], [-3.082, 5.335, -5.356], [-1.534, 7.997, -5.357], [-1.538, 2.664, -5.346], [0.0, 5.33, -5.341], [0.002, -0.006, -5.357], [1.54, 2.666, -5.342], [-0.001, 8.882, -4.719], [1.539, 0.886, -4.726], [1.539, 6.221, -4.721], [-1.541, 6.22, -4.725], [3.081, 3.551, -4.722], [0.001, 3.553, -4.716], [0.0, 8.882, -2.831], [1.538, 0.888, -2.831], [1.538, 6.217, -2.831], [-1.538, 6.217, -2.831], [3.077, 3.553, -2.831], [0.0, 3.553, -2.831], [-1.538, 9.77, -2.204], [0.0, 1.776, -2.204], [0.0, 7.105, -2.204], [-3.077, 7.105, -2.204], [1.538, 4.441, -2.204], [-1.538, 4.441, -2.204], [-1.538, 9.77, -0.317], [0.0, 1.776, -0.317], [0.0, 7.105, -0.317], [-3.077, 7.105, -0.317], [1.538, 4.441, -0.317], [-1.538, 4.441, -0.317], [-3.077, 5.329, 0.307], [-1.538, 7.993, 0.307], [-1.538, 2.664, 0.307], [0.0, 5.329, 0.307], [0.0, 0.0, 0.307], [1.538, 2.664, 0.307], [-3.077, 5.329, 2.2], [-1.538, 7.993, 2.2], [-1.538, 2.664, 2.2], [0.0, 5.329, 2.2], [0.0, 0.0, 2.2], [1.538, 2.664, 2.2], [-1.538, 9.77, 2.831], [0.0, 1.776, 2.831], [0.0, 7.105, 2.831], [-3.077, 7.105, 2.831], [1.538, 4.441, 2.831], [-1.538, 4.441, 2.831], [-1.54, 9.767, 4.711], [0.001, 1.773, 4.71], [0.0, 7.103, 4.71], [-3.077, 7.106, 4.709], [1.539, 4.439, 4.71], [-1.54, 4.437, 4.71], [0.0, 8.881, 5.345], [1.537, 0.886, 5.357], [1.537, 6.214, 5.356], [-1.54, 6.214, 5.344], [3.079, 3.551, 5.349], [0.001, 3.55, 5.345], [-1.543, 6.21, 7.216], [-0.001, 3.55, 7.218], [-0.0, 8.88, 7.218], [3.083, 3.552, 7.223], [1.533, 6.21, 7.236], [1.539, 0.885, 7.237], [-1.531, 7.985, 7.854], [1.544, 2.672, 7.854], [-3.082, 5.329, 7.857], [-1.533, 2.662, 7.864], [-0.015, 5.319, 7.864], [-0.002, 10.65, 7.876], [-1.499, 7.975, 9.72], [1.579, 2.707, 9.722], [1.522, 7.998, 9.727], [-1.511, 2.681, 9.737], [-0.06, 5.303, 9.742], [-0.006, 10.636, 9.76], [1.582, 0.912, 11.092], [1.512, 6.201, 11.1], [0.045, 3.531, 11.214], [-1.58, 6.224, 11.216], [-0.004, 8.839, 11.23], [3.08, 3.591, 11.22], [-4.405, 8.07, 13.179], [-1.672, 4.289, 13.183], [1.753, 3.774, 13.842], [-1.02, 7.472, 13.834], [-3.316, 5.982, 14.171], [-0.387, 2.33, 14.224], [3.613, 2.269, 15.387], [-0.658, 5.101, 15.393], [1.817, 6.053, 15.446], [-3.047, 8.582, 15.466], [1.289, 3.362, 16.506], [-0.479, 7.709, 16.476], [-0.862, 1.917, 16.789], [-2.724, 6.099, 16.748], [-2.137, 9.331, 17.885], [0.684, 5.662, 17.809], [-1.468, 4.148, 18.104], [-4.384, 7.738, 17.961], [2.608, 3.986, 19.122], [-1.706, 6.871, 19.113], [0.738, 7.901, 19.444], [0.45, 2.387, 19.388]]}, "structure_relaxed_in_r2scan": {"lattice_angstrom": [[4.615, 2.664, 0.0], [-4.615, 7.993, 0.0], [1.473, 2.021, 35.226]], "species": ["Rh", "Sn", "Rh", "Sn", "Sn", "Sn", "Rh", "Rh", "Si", "Rh", "Rh", "Rh", "Si", "Si", "Si", "Si", "Si", "Si", "C", "C", "C", "C", "C", "C", "Si", "Si", "Si", "Si", "Si", "Si", "C", "C", "C", "C", "C", "C", "Si", "Si", "Si", "Si", "Si", "Si", "C", "C", "C", "C", "C", "C", "Si", "Si", "Si", "Si", "Si", "Si", "C", "C", "C", "C", "C", "C", "Si", "Si", "Si", "Si", "Si", "Si", "C", "C", "C", "C", "C", "C", "Si", "Si", "Si", "Si", "Si", "Si", "C", "C", "C", "C", "C", "C", "Si", "Si", "Si", "Si", "Si", "Si", "C", "C", "C", "C", "C", "C", "Si", "Si", "Si", "Si", "Si", "Si", "C", "C", "C", "C", "C", "C", "Si", "Si", "Si", "Si", "Si", "Si", "Rh", "Rh", "Rh", "Rh", "Rh", "Rh", "Sn", "Sn", "Sn", "Sn", "Rh", "Rh", "Rh", "Rh", "Rh", "Rh", "Rh", "Rh", "Sn", "Sn", "Sn", "Sn", "Rh", "Rh", "Rh", "Rh", "Rh", "Rh"], "cartesian_positions_angstrom": [[-1.174, 2.97, -15.006], [-0.523, 8.53, -14.808], [-2.912, 7.439, -14.863], [1.164, 4.149, -14.599], [-2.149, 4.871, -13.492], [-0.022, 1.091, -13.427], [2.534, 1.989, -12.919], [-0.054, 6.5, -12.812], [-1.993, 7.703, -12.664], [2.311, 4.949, -12.513], [0.614, 9.221, -12.396], [-0.016, 3.532, -12.053], [3.018, 1.81, -10.533], [0.003, 7.041, -10.499], [1.601, 4.477, -10.392], [-0.022, 1.8, -10.345], [-1.527, 4.411, -10.35], [-3.087, 7.1, -10.322], [-0.055, 8.854, -9.838], [3.092, 3.538, -9.743], [1.523, 0.898, -9.769], [-1.542, 6.198, -9.76], [1.542, 6.237, -9.729], [0.037, 3.574, -9.725], [-0.011, 8.876, -7.909], [3.09, 3.544, -7.866], [1.537, 0.894, -7.878], [-1.536, 6.212, -7.872], [1.539, 6.23, -7.857], [0.017, 3.562, -7.844], [-1.538, 7.995, -7.259], [0.008, 10.648, -7.252], [1.532, 8.004, -7.247], [3.084, 5.331, -7.246], [1.548, 2.665, -7.237], [0.004, 5.334, -7.232], [-3.081, 5.336, -5.354], [-1.539, 7.993, -5.358], [-1.534, 2.664, -5.35], [0.002, 5.331, -5.344], [0.005, -0.007, -5.357], [1.542, 2.665, -5.346], [-0.004, 8.88, -4.718], [1.54, 0.888, -4.72], [1.542, 6.222, -4.72], [-1.538, 6.218, -4.719], [3.083, 3.551, -4.719], [0.003, 3.554, -4.715], [0.0, 8.882, -2.831], [1.538, 0.888, -2.831], [1.538, 6.217, -2.831], [-1.538, 6.217, -2.831], [3.077, 3.553, -2.831], [0.0, 3.553, -2.831], [-1.538, 9.77, -2.204], [0.0, 1.776, -2.204], [0.0, 7.105, -2.204], [-3.077, 7.105, -2.204], [1.538, 4.441, -2.204], [-1.538, 4.441, -2.204], [-1.538, 9.77, -0.317], [0.0, 1.776, -0.317], [0.0, 7.105, -0.317], [-3.077, 7.105, -0.317], [1.538, 4.441, -0.317], [-1.538, 4.441, -0.317], [-3.077, 5.329, 0.307], [-1.538, 7.993, 0.307], [-1.538, 2.664, 0.307], [0.0, 5.329, 0.307], [0.0, 0.0, 0.307], [1.538, 2.664, 0.307], [-3.077, 5.329, 2.2], [-1.538, 7.993, 2.2], [-1.538, 2.664, 2.2], [0.0, 5.329, 2.2], [0.0, 0.0, 2.2], [1.538, 2.664, 2.2], [-1.538, 9.77, 2.831], [0.0, 1.776, 2.831], [0.0, 7.105, 2.831], [-3.077, 7.105, 2.831], [1.538, 4.441, 2.831], [-1.538, 4.441, 2.831], [-1.539, 9.77, 4.718], [0.002, 1.777, 4.716], [-0.001, 7.109, 4.717], [-3.076, 7.108, 4.717], [1.54, 4.442, 4.717], [-1.541, 4.44, 4.716], [0.002, 8.887, 5.349], [1.538, 0.888, 5.357], [1.533, 6.218, 5.353], [-1.538, 6.218, 5.343], [3.08, 3.553, 5.344], [-0.0, 3.555, 5.341], [-1.534, 6.219, 7.224], [-0.006, 3.555, 7.222], [0.006, 8.895, 7.234], [3.081, 3.552, 7.228], [1.53, 6.218, 7.244], [1.54, 0.888, 7.251], [-1.522, 7.993, 7.853], [1.538, 2.677, 7.845], [-3.072, 5.34, 7.85], [-1.539, 2.662, 7.847], [-0.014, 5.321, 7.863], [-0.004, 10.664, 7.887], [-1.459, 8.008, 9.723], [1.53, 2.691, 9.714], [1.566, 8.017, 9.722], [-1.543, 2.656, 9.717], [-0.061, 5.275, 9.753], [-0.029, 10.677, 9.793], [1.632, 0.914, 11.097], [1.504, 6.218, 11.075], [-0.025, 3.487, 11.201], [-1.548, 6.27, 11.222], [0.069, 8.858, 11.222], [2.976, 3.598, 11.235], [-4.416, 8.126, 13.12], [-1.727, 4.283, 13.154], [1.771, 3.812, 13.79], [-1.051, 7.448, 13.76], [-3.388, 5.991, 14.112], [-0.354, 2.393, 14.214], [3.629, 2.294, 15.339], [-0.669, 5.102, 15.345], [1.831, 6.021, 15.458], [-3.013, 8.557, 15.417], [1.277, 3.346, 16.457], [-0.438, 7.685, 16.377], [-0.862, 1.897, 16.747], [-2.699, 6.092, 16.691], [-2.129, 9.308, 17.782], [0.688, 5.652, 17.779], [-1.462, 4.135, 18.117], [-4.369, 7.703, 17.94], [2.633, 3.966, 19.051], [-1.658, 6.879, 19.04], [0.827, 7.821, 19.498], [0.509, 2.312, 19.367]]}}, {"contact_face": "(001)", "contact_strains_percent": [-2.9, -3.9], "area_angstrom2": 65.6, "formula": "C72Rh41Si83Sn18", "electron_barrier_eV": 0.71, "hole_barrier_eV": 2.2, "interface_energy_J_per_m2": 0.72, "rough_electron_barrier_at_the_opposite_face_eV": 1.12, "k_mesh": [6, 2, 1], "largest_force_eV_per_angstrom": 0.092, "relaxation_settled": true, "thickest_mixed_layer_angstrom": 1.6, "contact_atoms": 59, "contact_atoms_over_3.6_angstrom_from_the_semiconductors": 32, "structure_from_the_learned_potential": {"lattice_angstrom": [[4.615, 2.664, 0.0], [-6.153, 10.658, 0.0], [-2.824, 0.68, 39.562]], "species": ["Sn", "Sn", "Sn", "Rh", "Rh", "Rh", "Sn", "Sn", "Sn", "Rh", "Rh", "Rh", "Si", "Si", "Rh", "Rh", "Rh", "Rh", "Si", "Si", "Si", "Si", "Si", "Si", "Si", "Si", "C", "C", "C", "C", "C", "C", "C", "C", "Si", "Si", "Si", "Si", "Si", "Si", "Si", "Si", "C", "C", "C", "C", "C", "C", "C", "C", "Si", "Si", "Si", "Si", "Si", "Si", "Si", "Si", "C", "C", "C", "C", "C", "C", "C", "C", "Si", "Si", "Si", "Si", "Si", "Si", "Si", "Si", "C", "C", "C", "C", "C", "C", "C", "C", "Si", "Si", "Si", "Si", "Si", "Si", "Si", "Si", "C", "C", "C", "C", "C", "C", "C", "C", "Si", "Si", "Si", "Si", "Si", "Si", "Si", "Si", "C", "C", "C", "C", "C", "C", "C", "C", "Si", "Si", "Si", "Si", "Si", "Si", "Si", "Si", "C", "C", "C", "C", "C", "C", "C", "C", "Si", "Si", "Si", "Si", "Si", "Si", "Si", "Si", "C", "C", "C", "C", "C", "C", "C", "C", "Si", "Si", "Si", "Si", "Si", "Si", "Si", "Si", "C", "C", "C", "C", "C", "C", "C", "C", "Si", "Si", "Si", "Si", "Si", "Si", "Si", "Si", "Rh", "Rh", "Rh", "Rh", "Rh", "Rh", "Rh", "Rh", "Si", "Sn", "Sn", "Sn", "Rh", "Rh", "Rh", "Rh", "Rh", "Sn", "Sn", "Sn", "Rh", "Rh", "Rh", "Rh", "Rh", "Rh", "Sn", "Sn", "Sn", "Rh", "Rh", "Rh", "Rh", "Rh", "Rh", "Sn", "Sn", "Sn", "Rh", "Rh", "Rh", "Rh", "Rh", "Rh"], "cartesian_positions_angstrom": [[0.349, 7.31, -15.389], [2.371, 3.765, -15.374], [-1.699, 10.828, -15.345], [-1.813, 6.061, -15.002], [0.172, 2.462, -14.971], [-3.936, 9.583, -14.963], [0.343, 0.206, -13.666], [-1.706, 3.913, -13.609], [-3.624, 7.226, -13.611], [0.683, 4.955, -13.534], [-1.531, 8.776, -13.495], [2.724, 1.576, -12.822], [0.78, 2.826, -12.689], [-3.336, 9.926, -12.679], [0.666, 7.491, -12.658], [-0.804, 11.244, -12.405], [3.179, 4.348, -12.404], [-1.618, 6.174, -12.001], [3.027, 1.749, -10.47], [-1.495, 9.822, -10.446], [1.606, 4.454, -10.441], [0.058, 7.141, -10.424], [-4.655, 9.715, -10.383], [-0.071, 1.774, -10.384], [-1.526, 4.453, -10.372], [-3.062, 7.11, -10.371], [1.487, 0.863, -9.806], [-3.049, 8.893, -9.799], [0.024, 3.574, -9.799], [0.012, 8.907, -9.771], [1.566, 6.219, -9.771], [-1.594, 11.553, -9.714], [-1.498, 6.243, -9.743], [3.053, 3.503, -9.71], [-4.635, 11.535, -7.889], [-3.068, 8.889, -7.884], [0.01, 3.56, -7.883], [0.005, 8.894, -7.874], [1.55, 6.217, -7.873], [-1.558, 11.55, -7.847], [3.07, 3.535, -7.844], [-1.526, 6.226, -7.86], [-4.612, 8.001, -7.258], [-1.531, 2.665, -7.257], [-3.068, 5.335, -7.261], [-3.094, 10.655, -7.249], [1.526, 2.652, -7.249], [-1.531, 8.002, -7.254], [0.01, 5.334, -7.253], [-1.544, 13.319, -7.229], [-4.612, 7.996, -5.356], [-3.082, 10.657, -5.351], [-3.073, 5.332, -5.355], [-1.535, 7.998, -5.351], [-1.534, 2.666, -5.354], [0.005, 5.33, -5.35], [0.0, 0.0, -5.343], [1.535, 2.66, -5.352], [-1.539, 11.542, -4.722], [1.537, 0.888, -4.715], [0.004, 8.883, -4.724], [-3.075, 8.881, -4.721], [1.542, 6.22, -4.724], [-1.535, 6.219, -4.724], [3.074, 3.554, -4.721], [0.001, 3.554, -4.721], [-1.538, 11.546, -2.831], [1.538, 0.888, -2.831], [0.0, 8.882, -2.831], [-3.077, 8.882, -2.831], [1.538, 6.217, -2.831], [-1.538, 6.217, -2.831], [3.077, 3.553, -2.831], [0.0, 3.553, -2.831], [-3.077, 12.434, -2.204], [0.0, 1.776, -2.204], [-1.538, 9.77, -2.204], [-4.615, 9.77, -2.204], [0.0, 7.105, -2.204], [-3.077, 7.105, -2.204], [1.538, 4.441, -2.204], [-1.538, 4.441, -2.204], [-3.077, 12.434, -0.317], [0.0, 1.776, -0.317], [-1.538, 9.77, -0.317], [-4.615, 9.77, -0.317], [0.0, 7.105, -0.317], [-3.077, 7.105, -0.317], [1.538, 4.441, -0.317], [-1.538, 4.441, -0.317], [-4.615, 7.993, 0.307], [-3.077, 10.658, 0.307], [-3.077, 5.329, 0.307], [-1.538, 7.993, 0.307], [-1.538, 2.664, 0.307], [0.0, 5.329, 0.307], [0.0, 0.0, 0.307], [1.538, 2.664, 0.307], [-4.615, 7.993, 2.2], [-3.077, 10.658, 2.2], [-3.077, 5.329, 2.2], [-1.538, 7.993, 2.2], [-1.538, 2.664, 2.2], [0.0, 5.329, 2.2], [0.0, 0.0, 2.2], [1.538, 2.664, 2.2], [-3.077, 12.434, 2.831], [0.0, 1.776, 2.831], [-1.538, 9.77, 2.831], [-4.615, 9.77, 2.831], [0.0, 7.105, 2.831], [-3.077, 7.105, 2.831], [1.538, 4.441, 2.831], [-1.538, 4.441, 2.831], [-3.076, 12.432, 4.719], [0.001, 1.772, 4.717], [-1.541, 9.77, 4.717], [-4.616, 9.769, 4.718], [-0.001, 7.104, 4.711], [-3.08, 7.105, 4.713], [1.54, 4.437, 4.714], [-1.537, 4.438, 4.712], [-1.538, 11.546, 5.355], [1.539, 0.886, 5.356], [-0.003, 8.881, 5.346], [-3.079, 8.881, 5.35], [1.538, 6.215, 5.339], [-1.541, 6.216, 5.337], [3.078, 3.549, 5.353], [0.002, 3.548, 5.346], [-1.544, 6.215, 7.211], [1.535, 6.216, 7.214], [-0.006, 8.882, 7.224], [0.003, 3.546, 7.224], [-3.078, 8.879, 7.231], [3.081, 3.548, 7.235], [-1.535, 11.547, 7.24], [-4.61, 11.543, 7.242], [-0.007, 5.326, 7.839], [1.533, 7.993, 7.848], [3.072, 5.328, 7.853], [-1.542, 7.986, 7.856], [-3.069, 10.654, 7.877], [-4.615, 7.99, 7.876], [1.545, 2.661, 7.88], [0.006, 0.001, 7.892], [-0.018, 5.326, 9.71], [1.524, 7.99, 9.724], [3.066, 5.331, 9.729], [-1.548, 7.975, 9.736], [-3.054, 10.651, 9.763], [-4.616, 7.988, 9.764], [1.556, 2.662, 9.768], [-6.137, 10.662, 9.786], [-0.005, 3.552, 10.342], [1.51, 6.215, 10.343], [-1.551, 6.199, 10.372], [-0.018, 8.861, 10.374], [-3.071, 8.869, 10.392], [3.09, 3.574, 10.411], [-4.581, 11.541, 10.416], [-1.523, 11.548, 10.422], [-0.03, 3.588, 12.189], [1.411, 6.249, 12.196], [-0.053, 8.797, 12.239], [-1.598, 6.148, 12.256], [-3.031, 8.846, 12.269], [-4.426, 11.509, 12.286], [3.122, 3.709, 12.284], [-1.513, 11.546, 12.317], [-1.622, 4.305, 13.63], [-3.165, 7.042, 13.646], [1.449, 4.502, 13.666], [0.228, 1.851, 13.684], [-1.484, 9.745, 13.718], [-4.539, 9.76, 13.739], [-0.082, 7.053, 13.743], [3.172, 1.979, 13.762], [3.225, 3.928, 15.305], [-4.421, 11.537, 15.9], [-2.236, 8.079, 15.901], [-0.298, 4.611, 15.932], [2.035, 5.838, 16.115], [0.037, 9.403, 16.113], [-0.105, 2.232, 17.144], [-4.036, 9.374, 17.281], [-2.058, 5.895, 17.385], [-1.698, 10.851, 17.5], [0.334, 7.26, 17.618], [2.309, 3.615, 17.784], [-3.916, 11.838, 18.601], [0.197, 4.808, 18.634], [-1.799, 8.403, 18.654], [-1.611, 13.198, 18.945], [2.523, 6.132, 19.008], [0.494, 9.726, 19.01], [-4.091, 9.452, 20.056], [0.026, 2.293, 20.015], [-2.012, 5.888, 20.09], [-1.841, 10.728, 20.277], [2.258, 3.597, 20.399], [0.227, 7.192, 20.336], [-4.404, 11.621, 21.52], [-0.3, 4.47, 21.49], [-2.371, 8.072, 21.476], [-2.145, 12.891, 21.767], [1.933, 5.795, 21.775], [-0.127, 9.366, 21.784], [-4.656, 9.114, 22.877], [-0.569, 1.97, 22.877], [-2.608, 5.537, 22.858], [-2.326, 10.432, 23.197], [1.733, 3.306, 23.236], [-0.296, 6.888, 23.202]]}, "structure_relaxed_in_r2scan": {"lattice_angstrom": [[4.615, 2.664, 0.0], [-6.153, 10.658, 0.0], [-2.742, 0.705, 39.564]], "species": ["Sn", "Sn", "Sn", "Rh", "Rh", "Rh", "Sn", "Sn", "Sn", "Rh", "Rh", "Rh", "Si", "Si", "Rh", "Rh", "Rh", "Rh", "Si", "Si", "Si", "Si", "Si", "Si", "Si", "Si", "C", "C", "C", "C", "C", "C", "C", "C", "Si", "Si", "Si", "Si", "Si", "Si", "Si", "Si", "C", "C", "C", "C", "C", "C", "C", "C", "Si", "Si", "Si", "Si", "Si", "Si", "Si", "Si", "C", "C", "C", "C", "C", "C", "C", "C", "Si", "Si", "Si", "Si", "Si", "Si", "Si", "Si", "C", "C", "C", "C", "C", "C", "C", "C", "Si", "Si", "Si", "Si", "Si", "Si", "Si", "Si", "C", "C", "C", "C", "C", "C", "C", "C", "Si", "Si", "Si", "Si", "Si", "Si", "Si", "Si", "C", "C", "C", "C", "C", "C", "C", "C", "Si", "Si", "Si", "Si", "Si", "Si", "Si", "Si", "C", "C", "C", "C", "C", "C", "C", "C", "Si", "Si", "Si", "Si", "Si", "Si", "Si", "Si", "C", "C", "C", "C", "C", "C", "C", "C", "Si", "Si", "Si", "Si", "Si", "Si", "Si", "Si", "C", "C", "C", "C", "C", "C", "C", "C", "Si", "Si", "Si", "Si", "Si", "Si", "Si", "Si", "Rh", "Rh", "Rh", "Rh", "Rh", "Rh", "Rh", "Rh", "Si", "Sn", "Sn", "Sn", "Rh", "Rh", "Rh", "Rh", "Rh", "Sn", "Sn", "Sn", "Rh", "Rh", "Rh", "Rh", "Rh", "Rh", "Sn", "Sn", "Sn", "Rh", "Rh", "Rh", "Rh", "Rh", "Rh", "Sn", "Sn", "Sn", "Rh", "Rh", "Rh", "Rh", "Rh", "Rh"], "cartesian_positions_angstrom": [[0.279, 7.273, -15.443], [2.325, 3.691, -15.407], [-1.798, 10.837, -15.382], [-1.901, 6.018, -14.996], [0.092, 2.412, -14.978], [-4.023, 9.539, -14.97], [0.322, 0.193, -13.671], [-1.76, 3.871, -13.604], [-3.69, 7.204, -13.593], [0.605, 4.937, -13.755], [-1.585, 8.714, -13.742], [2.679, 1.556, -12.868], [0.769, 2.878, -12.712], [-3.284, 9.898, -12.703], [0.631, 7.471, -12.716], [-0.917, 11.156, -12.416], [3.057, 4.302, -12.42], [-1.626, 6.165, -11.991], [3.044, 1.758, -10.469], [-1.479, 9.846, -10.41], [1.636, 4.453, -10.411], [0.08, 7.15, -10.443], [-4.635, 9.705, -10.416], [-0.07, 1.79, -10.415], [-1.527, 4.471, -10.346], [-3.042, 7.099, -10.345], [1.497, 0.865, -9.833], [-3.032, 8.893, -9.799], [0.033, 3.585, -9.8], [0.023, 8.909, -9.756], [1.574, 6.222, -9.756], [-1.58, 11.573, -9.693], [-1.471, 6.255, -9.731], [3.079, 3.501, -9.69], [-4.627, 11.539, -7.905], [-3.058, 8.891, -7.885], [0.018, 3.564, -7.885], [0.012, 8.895, -7.868], [1.556, 6.219, -7.868], [-1.548, 11.564, -7.84], [3.087, 3.534, -7.838], [-1.513, 6.231, -7.855], [-4.604, 8.006, -7.25], [-1.521, 2.667, -7.249], [-3.059, 5.339, -7.251], [-3.085, 10.66, -7.249], [1.536, 2.655, -7.248], [-1.525, 8.004, -7.242], [0.016, 5.335, -7.242], [-1.528, 13.328, -7.215], [-4.608, 7.998, -5.354], [-3.08, 10.659, -5.352], [-3.069, 5.333, -5.353], [-1.532, 7.999, -5.349], [-1.53, 2.668, -5.353], [0.008, 5.331, -5.349], [0.007, 0.004, -5.339], [1.538, 2.661, -5.352], [-1.536, 11.545, -4.719], [1.542, 0.89, -4.71], [0.006, 8.885, -4.72], [-3.072, 8.884, -4.717], [1.544, 6.22, -4.72], [-1.532, 6.22, -4.718], [3.077, 3.555, -4.719], [0.004, 3.555, -4.717], [-1.538, 11.546, -2.831], [1.538, 0.888, -2.831], [0.0, 8.882, -2.831], [-3.077, 8.882, -2.831], [1.538, 6.217, -2.831], [-1.538, 6.217, -2.831], [3.077, 3.553, -2.831], [0.0, 3.553, -2.831], [-3.077, 12.434, -2.204], [0.0, 1.776, -2.204], [-1.538, 9.77, -2.204], [-4.615, 9.77, -2.204], [0.0, 7.105, -2.204], [-3.077, 7.105, -2.204], [1.538, 4.441, -2.204], [-1.538, 4.441, -2.204], [-3.077, 12.434, -0.317], [0.0, 1.776, -0.317], [-1.538, 9.77, -0.317], [-4.615, 9.77, -0.317], [0.0, 7.105, -0.317], [-3.077, 7.105, -0.317], [1.538, 4.441, -0.317], [-1.538, 4.441, -0.317], [-4.615, 7.993, 0.307], [-3.077, 10.658, 0.307], [-3.077, 5.329, 0.307], [-1.538, 7.993, 0.307], [-1.538, 2.664, 0.307], [0.0, 5.329, 0.307], [0.0, 0.0, 0.307], [1.538, 2.664, 0.307], [-4.615, 7.993, 2.2], [-3.077, 10.658, 2.2], [-3.077, 5.329, 2.2], [-1.538, 7.993, 2.2], [-1.538, 2.664, 2.2], [0.0, 5.329, 2.2], [0.0, 0.0, 2.2], [1.538, 2.664, 2.2], [-3.077, 12.434, 2.831], [0.0, 1.776, 2.831], [-1.538, 9.77, 2.831], [-4.615, 9.77, 2.831], [0.0, 7.105, 2.831], [-3.077, 7.105, 2.831], [1.538, 4.441, 2.831], [-1.538, 4.441, 2.831], [-3.079, 12.434, 4.721], [-0.0, 1.774, 4.719], [-1.542, 9.773, 4.718], [-4.618, 9.772, 4.72], [-0.001, 7.107, 4.713], [-3.08, 7.108, 4.714], [1.539, 4.439, 4.717], [-1.537, 4.44, 4.714], [-1.541, 11.549, 5.355], [1.536, 0.889, 5.358], [-0.004, 8.885, 5.343], [-3.082, 8.884, 5.348], [1.538, 6.217, 5.34], [-1.541, 6.219, 5.336], [3.077, 3.551, 5.355], [0.001, 3.55, 5.348], [-1.547, 6.22, 7.214], [1.533, 6.218, 7.22], [-0.01, 8.886, 7.226], [0.0, 3.55, 7.233], [-3.084, 8.884, 7.234], [3.078, 3.551, 7.245], [-1.54, 11.552, 7.246], [-4.615, 11.549, 7.25], [-0.011, 5.331, 7.836], [1.53, 7.998, 7.84], [3.07, 5.332, 7.858], [-1.548, 7.992, 7.85], [-3.075, 10.659, 7.873], [-4.62, 7.994, 7.87], [1.542, 2.667, 7.885], [0.003, 0.005, 7.892], [-0.025, 5.333, 9.714], [1.517, 7.998, 9.721], [3.068, 5.338, 9.745], [-1.561, 7.983, 9.737], [-3.066, 10.658, 9.767], [-4.626, 7.994, 9.768], [1.553, 2.672, 9.789], [-6.139, 10.668, 9.799], [-0.008, 3.568, 10.359], [1.503, 6.227, 10.335], [-1.562, 6.207, 10.366], [-0.027, 8.863, 10.366], [-3.083, 8.875, 10.39], [3.091, 3.582, 10.424], [-4.587, 11.55, 10.428], [-1.533, 11.548, 10.419], [-0.029, 3.625, 12.218], [1.406, 6.249, 12.187], [-0.063, 8.8, 12.234], [-1.61, 6.165, 12.254], [-3.065, 8.87, 12.274], [-4.44, 11.514, 12.317], [3.153, 3.71, 12.313], [-1.542, 11.526, 12.317], [-1.658, 4.328, 13.636], [-3.189, 7.048, 13.644], [1.487, 4.549, 13.677], [0.256, 1.916, 13.73], [-1.496, 9.702, 13.714], [-4.59, 9.74, 13.748], [-0.106, 7.046, 13.725], [3.202, 1.98, 13.782], [3.264, 3.886, 15.277], [-4.391, 11.535, 15.867], [-2.248, 8.075, 15.886], [-0.263, 4.578, 15.894], [2.074, 5.799, 16.127], [0.036, 9.405, 16.124], [-0.08, 2.21, 17.12], [-4.042, 9.385, 17.27], [-2.052, 5.852, 17.361], [-1.688, 10.848, 17.506], [0.334, 7.238, 17.561], [2.34, 3.614, 17.804], [-3.885, 11.84, 18.589], [0.217, 4.819, 18.6], [-1.776, 8.383, 18.61], [-1.592, 13.191, 18.99], [2.545, 6.129, 19.007], [0.501, 9.712, 18.982], [-4.063, 9.43, 20.016], [0.051, 2.295, 19.983], [-2.001, 5.892, 20.048], [-1.82, 10.702, 20.298], [2.27, 3.585, 20.406], [0.242, 7.195, 20.311], [-4.388, 11.596, 21.486], [-0.298, 4.475, 21.455], [-2.366, 8.056, 21.444], [-2.136, 12.879, 21.76], [1.94, 5.79, 21.756], [-0.126, 9.339, 21.802], [-4.657, 9.1, 22.85], [-0.547, 1.972, 22.847], [-2.602, 5.516, 22.831], [-2.347, 10.425, 23.204], [1.76, 3.307, 23.197], [-0.296, 6.851, 23.2]]}}], "notes_on_the_results": {"notes": ["in 1 of its 2 cells the two crystals have mixed, so the interface isn't abrupt: the barrier there is that of the mixed layer found, and not of the contact's own crystal and face, and the interface energy includes the heat of that reaction, as far as this thin cell and short search let it go", "the search could add or remove atoms at the chemical potentials given, as if from a reservoir, and the interface energy includes what that gained; had the two crystals been their only source, with pure elements left over, the same cells would give 1.37 J/m², or less if those elements reacted in turn"]}, "run_times": ["structure search with the learned potential PET-MAD, 2 runs (142 to 214 atoms): 860 to 1,171 s each on 16 vCPUs (AMD EPYC).", "r²SCAN relaxation in our DFT code, 2 runs (142 to 214 atoms): 404 to 1,212 s each on 16 vCPUs (Intel Xeon).", "r²SCAN single point in our DFT code (142 atoms): 1,063 s on 16 vCPUs (Intel Xeon).", "r²SCAN single point in our DFT code (214 atoms): 490 s on 16 vCPUs (Intel Xeon)."]}